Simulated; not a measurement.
{"formula": "C14H13N3O7", "space_group": "P-1", "property": "refractive index and optical absorption", "method": {"name": "r²SCAN+rVV10 by independent particles, moved to HSE06's gap, without excitons, local fields, phonons or spin–orbit coupling", "program": "dft", "known_error": "In our tests on three crystals of molecules or rare-gas atoms the refractive index was 6 to 9% too high, partly because their relaxed cells are denser than the measured ones."}, "notes": ["Local fields, which are strong in a molecule or a molecular ion, would lower the index most along its bonds, and can halve the birefringence, though they hardly changed a carbonate's.", "The onsets rest on HSE06's gap, which is too narrow in such crystals, and leave out excitons, which lower a real edge and so take back much of that error, or reverse it. In our two tests, that gap lay 0.3 and 0.4 eV above the measured edge of absorption.", "Coordinates of k are in the reciprocal axes of the conventional cell.", "The remaining notes are on the crystal's structure and ground state.", "In a crystal of molecules, the gap in r²SCAN+rVV10 was typically 35 to 45% narrower than by G₀W₀ in our tests."], "values": {"refractive_index_at_long_wavelengths": 1.86, "electronic_permittivity": 3.47, "refractive_index_at_589_nm": 1.98, "refractive_index_at_589_nm_by_polarisation": {"at 31° from a": 1.54, "at 42° from b": 2.08, "at 44° from c": 2.24}, "birefringence_at_long_wavelengths": 0.555, "birefringence_at_589_nm": 0.705, "abbe_number": 7.5, "onset_of_direct_absorption_at_1_per_μm_eV": 3.02, "onset_above_band_gap_eV": 0.03, "onset_of_direct_absorption_at_10_per_μm_eV": 3.03, "direct_absorption_at_589_nm_per_μm": 0, "efficiency_of_an_ideal_solar_cell_0.5_μm_thick_by_direct_absorption_percent": 4.3}, "structure": {"cell": {"a": 6.801, "b": 10.567, "c": 11.16, "alpha": 110.12, "beta": 104.66, "gamma": 103.85}, "sites": [["C", "2i", 0.0119, 0.1929, 0.1843], ["C", "2i", 0.0034, 0.5988, 0.3836], ["C", "2i", 0.038, 0.8899, 0.7406], ["C", "2i", 0.0643, 0.648, 0.198], ["C", "2i", 0.0986, 0.8581, 0.9552], ["C", "2i", 0.1447, 0.4477, 0.8898], ["C", "2i", 0.1395, 0.6722, 0.3354], ["C", "2i", 0.2057, 0.4975, 0.7044], ["C", "2i", 0.2112, 0.0304, 0.8223], ["C", "2i", 0.2593, 0.9939, 0.0268], ["C", "2i", 0.28, 0.52, 0.8409], ["C", "2i", 0.2841, 0.1232, 0.7556], ["C", "2i", 0.3153, 0.0803, 0.9609], ["C", "2i", 0.3687, 0.7699, 0.4289], ["H", "2i", 0.0662, 0.9712, 0.5922], ["H", "2i", 0.0558, 0.7927, 0.0074], ["H", "2i", 0.0609, 0.6179, 0.4905], ["H", "2i", 0.1726, 0.7037, 0.1608], ["H", "2i", 0.203, 0.4658, 0.9962], ["H", "2i", 0.3108, 0.5546, 0.6664], ["H", "2i", 0.3252, 0.2542, 0.5186], ["H", "2i", 0.3887, 0.8031, 0.5364], ["H", "2i", 0.4444, 0.5916, 0.9095], ["H", "2i", 0.4206, 0.8654, 0.4109], ["H", "2i", 0.4426, 0.1858, 0.0188], ["H", "2i", 0.4585, 0.314, 0.6874], ["H", "2i", 0.4626, 0.59, 0.3958], ["O", "2i", 0.059, 0.1512, 0.3861], ["O", "2i", 0.1837, 0.0688, 0.6213], ["O", "2i", 0.242, 0.3855, 0.1767], ["O", "2i", 0.2796, 0.3897, 0.3761], ["O", "2i", 0.3198, 0.9728, 0.2301], ["O", "2i", 0.4305, 0.2415, 0.8193], ["O", "2i", 0.4943, 0.8269, 0.7661], ["N", "2i", 0.1874, 0.3308, 0.2499], ["N", "2i", 0.368, 0.0495, 0.1726], ["N", "2i", 0.477, 0.3077, 0.5966]], "relaxed_in": "r²SCAN+rVV10", "starting_structure": "a measured one from the Crystallography Open Database"}, "ground_state": {"method": "r²SCAN+rVV10", "program": "dft", "energy_above_hull_meV_per_atom": 366, "magnetic_order": "none"}, "notes_on_the_results": {"notes": ["Every transition is moved up by 0.76 eV, which makes the least direct gap 3.02 eV, as in HSE06. The band gap in HSE06 is 2.99 eV, and without phonons nothing is absorbed between the two.", "The transition across r²SCAN+rVV10's least direct gap, at the zone-boundary point k = (0.5, −0.5, 0), is weak: its Kane energy 2|p|²/m is 0.42 eV, as a mean over polarisations. The first transition at that point whose mean Kane energy is 1 eV or more lies 2.59 eV higher. But absorption is strong just above that gap, so the transition across the least direct gap doesn't describe the edge.", "Some polarisation reaches 1 per μm at 3.02 eV, and at 3.11 eV all of them do, a spread of 0.09 eV. The first polarisation lies at 47° from b and the last at 26° from a, 88° apart.", "Up to 10 eV, the mean ε₂, smoothed by 0.1 eV, has 5 peaks, of which the lowest in energy and the most prominent are 3.9 at 3.5 eV, 2.2 at 5.2 eV, 5.6 at 6.0 eV and 1.1 at 9.2 eV.", "Sunlight (AM1.5G) offers 1.9 mA/cm² above the band gap of 2.99 eV, of which a film 500 nm thick on a mirror, with no reflection at its front, absorbs 1.8. With only the radiative loss of a perfect absorber with that gap, a film's efficiency would be 4.3%.", "The remaining notes are on the crystal's structure and ground state.", "Its volume ends 8% smaller than in the measured structure from which it began. The calculation leaves out thermal and zero-point expansion."]}, "run_times": {"this_property": ["HSE06 single point with band energies (74 atoms, 12 k-points, bands at 5 k-points): 34 s on 32 vCPUs (Intel Xeon).", "r²SCAN+rVV10 single point with independent-particle optics (74 atoms, 36 k-points, 296 bands, k·p interpolation between the k-points): 58 s on 16 vCPUs (Intel Xeon).", "r²SCAN+rVV10 single point with independent-particle optics (74 atoms, 36 k-points, 1 k-point for the optics, 94 empty bands): 71 s on 16 vCPUs (Intel Xeon).", "Together these used 53 vCPU-minutes."]}}